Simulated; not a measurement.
{"formula": "Sn2OF2", "space_group": "P2_1/m", "property": "band gap", "method": {"name": "HSE06, without phonons or spin–orbit coupling, but for the values that name the coupling", "program": "dft", "known_error": "In our tests on 31 oxides and halides of Zn, Cd, Ga, In, Ge, Sn or Sb, HSE06's gap was nearly always narrower than the measured one, by 0.55 eV on average."}, "notes": ["HSE06's band edges were sought on its k-mesh, at points where the ground state's bands lie at or near their edges, and where its own levels pointed to a narrower gap. So a place that symmetry doesn't fix is usually taken from those bands, and is only rough.", "The change that spin–orbit coupling makes to the gap is from HSE06 made self-consistent with it.", "Coordinates of k are in the reciprocal axes of the conventional cell."], "caution": "The crystal's structure or ground state is in some doubt; see the notes after the results.", "values": {"band_gap_eV": 2.11, "gap_type": "indirect", "valence_top_at": "Γ", "conduction_bottom_at": "zone-boundary point k = (0, 0.5, 0)", "least_direct_gap_eV": 3.52, "least_direct_gap_at": "near k = (0, 0.22, 0.34)", "band_gap_with_spin_orbit_eV": 2.1, "least_direct_gap_with_spin_orbit_eV": 3.51}, "structure": {"cell": {"a": 4.896, "b": 4.091, "c": 8.774, "beta": 96.66}, "sites": [["Sn", "2e", 0.1762, 0.25, 0.1731], ["Sn", "2e", 0.2509, 0.25, 0.5917], ["O", "2e", 0.9555, 0.25, 0.3955], ["F", "2e", 0.8081, 0.25, 0.0396], ["F", "2e", 1.0003, 0.25, 0.7775]], "relaxed_in": "r²SCAN+rVV10", "starting_structure": "a calculated one from the Alexandria database"}, "ground_state": {"method": "r²SCAN+rVV10", "program": "dft", "energy_above_hull_meV_per_atom": 65, "band_gap_eV": 1.68, "band_gap_with_spin_orbit_eV": 1.67, "magnetic_order": "none"}, "notes_on_the_results": {"notes": ["The remaining notes are on the crystal's structure and ground state.", "Another structure of this formula, a measured one (COD 2106752) in space group C2/m, lies 50 meV per atom below the crystal."]}, "run_times": {"this_property": ["HSE06 single point with band energies, 2 runs (10 atoms, bands at 1 k-point): 12 s (24 k-points) and 21 s (64 k-points) on 16 vCPUs (Intel Xeon).", "HSE06+SOC single point with band energies (10 atoms, 24 k-points, bands at 1 k-point): 67 s on 16 vCPUs (Intel Xeon).", "Together these used 27 vCPU-minutes."]}}